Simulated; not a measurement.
{"formula": "NaGaH4", "space_group": "Cmcm", "property": "lattice thermal conductivity", "of": {"temperature_K": 300}, "method": {"name": "the phonons' Boltzmann equation with three-phonon, four-phonon and isotope scattering, and wave-like tunnelling between branches, on forces from r²SCAN", "program": "The DFT code, phono3py 4.13 and FourPhonon 1.3, with our own scripts for the force constants", "known_error": "In our tests near 300 K, some in PBEsol, crystals that were too anharmonic for this method or had imaginary modes came out at 0.3 to 4 times the measured value."}, "notes": ["Wavevectors q are in the reciprocal axes of the conventional cell.", "The remaining notes are on the crystal's structure and ground state.", "The gap in r²SCAN is typically 20 to 30% too narrow, by our tests."], "caution": "Some of these results are doubtful; see the notes after them.", "structure": {"cell": {"a": 6.988, "b": 6.335, "c": 7.046}, "sites": [["Na", "4c", 0, 0.1545, 0.25], ["Ga", "4c", 0, 0.6572, 0.25], ["H", "8f", 0, 0.1924, 0.5709], ["H", "8g", 0.183, 0.51, 0.25]], "relaxed_in": "r²SCAN", "starting_structure": "a measured one from the Crystallography Open Database"}, "values": {"conductivity_W_per_m_K": null}, "ground_state": {"method": "r²SCAN", "program": "dft", "energy_above_hull_meV_per_atom": 0, "magnetic_order": "none"}, "notes_on_the_results": {"notes": ["The conductivity isn't settled, since the calculation gives its phonons a mean width of 23.2% of their frequencies, counting none as over 100%, which is too wide for the method, whose limit is 8%. That width may be the method's error, since the crystal has stiff bonds, with phonons up to 1922 cm⁻¹, and where such bonds swing, as in a molecular ion, this method can overstate four-phonon scattering. Without four-phonon scattering, whose calculated rates are unsure once they are so high, the mean width would be 4.5%. The fitted force constants give no imaginary phonon.", "The solution itself came to 1.75 W/(m K), as a mean over directions. That and the figures below may be far off, and count as no values. In our tests, crystals that were too anharmonic mostly came out at 0.4 to 0.9 times their measured conductivities, but CuI at 4 times. The force constants were fitted to the forces in 118 randomly displaced supercells, with Born charges found by perturbation theory with r²SCAN.", "By direction, the solution came to 1.62 W/(m K) along a, 2.01 along b and 1.63 along c.", "The heat capacity is 1.79 MJ/(m³ K). In displacements as large as classical thermal motion's, the cubic forces are 24% of the harmonic ones. The strongest bonds set that figure, which says little of a loosely held atom. Over all the modes, most of which carry little heat, the phonons' widths are on average 23.2% of their frequencies, and would be 4.5% without four-phonon scattering. Four-phonon collisions make 35% of the scattering of those that carry the heat.", "Half of the heat is carried by phonons below 48 cm⁻¹, and nine tenths below 91, in a spectrum that reaches 1922 and whose widest gap runs from 909 to 1805. Half is carried by free paths of over 6.6 nm, in modes that hold 2.3% of the heat capacity. Half is carried by phonons that are faster than 2.0 km/s, and half by those that live longer than 2.9 ps. These medians follow whichever modes still carry the heat, so more scattering can raise them.", "By frequency, in steps of 20 cm⁻¹ from zero, the shares of the heat are 14, 24, 29, 17, 7, 1 and 2%, with 5% above 140. By branch, counted from the lowest at each wavevector, the first 6 carry 26, 22, 19, 13, 7 and 4%, and the other 30 together 8%.", "These are the 8 modes with the largest shares of the heat on this mesh of 686 wavevectors, each with its number of equivalent wavevectors, its frequency, speed and lifetime, and their joint share: branch 3 at q = (1/7, 1/7, 1/7), ×8, 43 cm⁻¹, 3.3 km/s, 7.2 ps, 3.0%; branch 2 at q = (0, 0, 1/7), ×2, 14 cm⁻¹, 2.1 km/s, 49 ps, 2.5%; branch 1 at q = (0, 1/7, 0), ×2, 15 cm⁻¹, 2.0 km/s, 45 ps, 2.4%; branch 3 at q = (1/7, 0, 1/7), ×4, 31 cm⁻¹, 3.3 km/s, 8.4 ps, 1.9%; branch 4 at q = (0, 1/7, 1/7), ×4, 39 cm⁻¹, 3.6 km/s, 6.7 ps, 1.9%; branch 1 at q = (1/7, 1/7, 0), ×4, 18 cm⁻¹, 2.0 km/s, 22 ps, 1.9%; branch 3 at q = (1/7, 1/7, 0), ×4, 38 cm⁻¹, 3.5 km/s, 5.3 ps, 1.4%; branch 3 at q = (0, 0, 1/7), ×2, 29 cm⁻¹, 4.1 km/s, 7.3 ps, 1.4%. The modes nearest Γ also stand for the longer waves that the mesh misses, so their shares, and those of the lowest frequencies, depend on the mesh. The four-phonon rates are sampled at random, so the lifetime and share of a mode that is scattered mostly that way can be far off.", "It would be 51% higher without four-phonon scattering, the same with one isotope of each element, and the same by relaxation times. Tunnelling between modes gives 34% of it, or 0.59 W/(m K), which is left out of the shares of the heat above. Our own correction for the longest sound waves, which phono3py's mesh samples poorly, gives 7% of the conductivity. In grains of 100 nm, whose walls scatter every phonon, it is 1.59 W/(m K), or 91% as much. Of the heat in those grains, tunnelling aside, half is carried below 52 cm⁻¹ and nine tenths below 97, and the lowest three branches carry 64%. With the bulk crystal's tunnelling, the conductivity within such a grain is 1.51 W/(m K) along a, 1.82 along b and 1.46 along c. Tunnelling isn't calculated again for the mean values without four-phonon scattering, with one isotope of each element and in grains, but is held at 0.59 W/(m K).", "By the fitted force constants, the lowest optical mode at Γ is 36 cm⁻¹, moving the atoms mostly along a, with 71% of its kinetic energy on Ga and 25% on Na; and the lowest mode of the waves that double the cell, at q = (0, 0, 1/2), is 26 cm⁻¹, moving the atoms mostly along a, with 72% of its kinetic energy on Ga and 24% on Na. Under 40 cm⁻¹ the fit can be off by tens of cm⁻¹, and can hide a weak instability.", "At 300 K its phonons are strongly damped. Heat then also shifts their frequencies, which is left out, and can change the value by a third or more. The widths and the four-phonon share may be too high, and the conductivity too low, since the crystal has stiff bonds, with phonons up to 1922 cm⁻¹, and where such bonds swing, as in a molecular ion, this method can overstate four-phonon scattering. Hydrogen's zero-point motion is large, and its effect on the force constants is left out. In our test, r²SCAN gave LiH 1.5 times its measured conductivity, and NaH 3 times a pressed pellet's.", "A separate calculation of its harmonic spectrum, by frozen waves, found no imaginary mode at its own wavevectors."]}, "run_times": {"this_property": ["Drawing of randomly displaced supercells: 2 s on 4 vCPUs (Intel Xeon).", "r²SCAN single point, 84 runs: from 6 s (48 atoms, 12 k-points) to 19 s (60 atoms, 3×3×3 k-mesh) on 16 vCPUs (AMD EPYC), summing to 13 min.", "r²SCAN single point, 38 runs: from 8 s (36 atoms, 12 k-points) to 17 s (36 atoms, 16 k-points) on 4 vCPUs (AMD EPYC), summing to 7.5 min.", "r²SCAN DFPT permittivity and Born charges with their ground state (12 atoms, 72 k-points, further k-points of its own for the field's response): 6 s on 16 vCPUs (AMD EPYC).", "phono3py and FourPhonon, phonon Boltzmann transport with three-phonon scattering and randomly sampled four-phonon processes, after a fit of force constants to given forces (12 atoms, 686 three-phonon q-points): 3.3 min on 16 vCPUs (Intel Xeon).", "Together these used 4.8 vCPU-hours."]}}